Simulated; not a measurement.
{"formula": "CuInTe2", "space_group": "P-4m2", "property": "relaxed structure and formation energy", "method": {"name": "r²SCAN+rVV10", "program": "dft", "known_error": "On compounds with a large volume per atom in our tests, it missed measured formation enthalpies by 0.06 eV per atom and volumes by 1.7% on average. Its competing phases and elements may have used any of our builds. Put on one zero, their energies agreed within 0.13 meV per atom in nine of ten, but about one magnetic run in fifty ended in another state."}, "notes": ["A learned potential took the relaxation's first steps, and DFT finished it. No distortion of lower symmetry was looked for, except any that an order of spins or orbitals brings, so the crystal may be unstable against one.", "The values with spin–orbit coupling rest on a further run, with no atom moved. All the others leave it out.", "The hull is built from a list of measured and predicted phases of these elements, in the same method. Most of those were relaxed by a learned potential and then loosely by DFT, which in a few left the potential's cell as it was.", "In our tests the cohesive energies of 22 transition metals missed by 0.4 eV per atom on average, and a compound carries its elements' errors in proportion.", "The formation energy is relative to fcc Cu, fcc In and trigonal Te.", "The relaxed crystal is itself among the listed phases, one from the Materials Project.", "Its two gaps alone don't show whether spin–orbit coupling has inverted the bands.", "r²SCAN+rVV10 puts Cu's and Ag's filled d levels too high, so such a compound's gap is typically 0.6 to 1.1 eV too narrow, and can close.", "With spin–orbit coupling a gap in r²SCAN+rVV10 is usually too narrow, unless the bands are inverted, so it needn't be nearer the real one than the gap without."], "caution": "Some of these results are doubtful; see the notes after them.", "values": {"formation_energy_eV_per_atom": -0.329, "energy_above_hull_meV_per_atom": 0, "cohesive_energy_eV_per_atom": 3.28, "band_gap_eV": 0.34, "gap_is_direct": true, "least_direct_gap_eV": 0.34, "density_g_per_cm3": 6.03, "volume_Å3_per_atom": 29.84, "magnetic_order": "none", "formation_energy_with_spin_orbit_eV_per_atom": -0.322, "band_gap_with_spin_orbit_eV": 0.17, "least_direct_gap_with_spin_orbit_eV": 0.17, "dimensions_of_bonding": 3, "is_polar": false, "nearest_neighbours_Å": {"Cu–Te": 2.57, "In–Te": 2.81}, "neighbours": {"Cu": "4 Te at 2.57 Å [CuTe₄ tetrahedron, angles 106 to 117°]", "In": "4 Te at 2.81 Å [InTe₄ tetrahedron, angles 103 to 113°]", "Te": "2 Cu at 2.57 Å and 2 In at 2.81 Å"}, "lowest_mixture_of_other_formulas": [{"formula": "CuIn5Te8", "space_group": "C2", "share_of_atoms": 0.5, "formation_energy_eV_per_atom": -0.403, "structure_is_from": "the Materials Project"}, {"formula": "Cu2InTe3", "space_group": "Cc", "share_of_atoms": 0.429, "formation_energy_eV_per_atom": -0.243, "structure_is_from": "Alexandria"}, {"formula": "Cu", "share_of_atoms": 0.071}], "energy_above_that_mixture_meV_per_atom": -24}, "measured": ["Measured on CuInTe2 (chalcopyrite, I-42d): band gap 0.94 eV (single crystal, 1.1e+17 carriers per cm³, 300 K, p-type, as-grown with slight In excess, optical absorption).", "Measured on CuInTe2 (I-42d): band gap 0.95 eV.", "Measured on CuInTe2 (chalcopyrite, I-42d): band gap 0.96 eV (300 K).", "Measured on CuInTe2 (I-42d): band gap 1.0 eV.", "Measured on CuInTe2 (I-42d): band gap 0.93 eV (polycrystal, 295 K, diffuse reflectance).", "Measured on InCuTe2 (I-42d): band gap 1.06 eV.", "Measured on CuInTe2 (I-42d): cohesive energy 2.78 eV per atom (mass spectrometry).", "Measured on CuInTe2 (I-42d): cohesive energy 2.78 eV per atom (heat of atomization).", "Measured on CuInTe2 (chalcopyrite, I-42d): density 6 g/cm³.", "Measured on CuInTe2 (chalcopyrite, I-42d): density 6.1 g/cm³.", "Measured on CuInTe2 (I-42d): formation enthalpy -107.1 kJ/mol, or -0.2775 eV/atom.", "Measured on CuInTe2 (I-42d): formation enthalpy -107.1 kJ/mol.", "Measured on InCuTe2 (I-42d): volume 29.33 Å³/atom (diffraction)."], "structure": {"cell": {"a": 4.39, "c": 6.194}, "sites": [["Cu", "1a", 0, 0, 0], ["In", "1c", 0.5, 0.5, 0.5], ["Te", "2g", 0, 0.5, 0.217]], "relaxed_in": "r²SCAN+rVV10", "before_relaxation": {"source": "a calculated one from the Materials Project", "space_group": "P-4m2", "cell": {"a": 4.422, "c": 6.21}, "sites": [["Cu", "1a", 0, 0, 0], ["In", "1c", 0.5, 0.5, 0.5], ["Te", "2g", 0, 0.5, 0.2168]]}}, "notes_on_the_results": {"notes": ["With a gap as narrow as this crystal's, r²SCAN+rVV10 can put the wrong valley lowest, as it does in Ge.", "Through its 4 Te, Cu shares corners with 4 Cu (Cu–Te–Cu 117°) and 8 In. Through its 4 Te, In shares corners with 8 Cu and 4 In (In–Te–In 103°).", "Another structure of this formula, a measured one (COD 1542207) in space group I-42d, lies 3 meV per atom below the crystal, which counts as a tie, and has nearly the same volume.", "No moments survive from a start with parallel spins.", "The band gap is direct, at Γ."]}, "run_times": {"relaxation_and_ground_state": ["The learned potential PET-MAD, first guess at the structure, which DFT may not use (4 atoms): 10 s on 4 vCPUs (Intel Xeon).", "r²SCAN+rVV10 single point, 5 runs (4 atoms): from 6 s (96 k-points, light settings) to 10 s (72 k-points, spin-polarised) on 4 vCPUs, summing to 38 s.", "r²SCAN+rVV10 relaxation (4 atoms, 150 k-points, 5 steps): 11 s on 4 vCPUs (AMD EPYC).", "r²SCAN+rVV10 single point with band energies, 3 runs (4 atoms, 245 k-points): from 4 s to 8 s (both of those: bands at 3 k-points) on 4 vCPUs (AMD EPYC), summing to 20 s.", "r²SCAN+rVV10+SOC single point with band energies (4 atoms, 96 k-points, bands at 10 k-points): 14 s on 4 vCPUs (AMD EPYC).", "r²SCAN+rVV10+SOC single point with band energies (4 atoms, 96 k-points, with a search for the band edges over many further k-points): 7 s on 16 vCPUs (AMD EPYC).", "Together these used 8.1 vCPU-minutes."]}}